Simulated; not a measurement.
{"formula": "CsAsSe2", "space_group": "Pbca", "property": "point defect", "of": {"defect": "As on Se's site", "site": ["Se", "8c", 0.0155, 0.6323, 0.7153]}, "method": {"name": "DD-RSH-CAM supercell at one k-point, with the atoms held where r²SCAN+rVV10 left them after a search in PBEsol, and corrected for its size", "program": "VASP 6.6.1, with our DFT code for the band gap and the permittivities, and pydefect 0.10.1 for the correction"}, "notes": ["Charges from +1 to −1 were calculated, in a supercell of 64 atoms whose images lie 11.8 Å apart. There, at one mean-value k-point, away from Γ, VASP relaxed eleven defect structures with PBEsol, and then, with r²SCAN+rVV10, the best at each charge that the defect held. A relaxation stops, often at its first step in the second functional, once it is predicted to gain under 4 meV more in the first or 8 meV in the second, and that gain is counted. One that runs out of steps may have up to 50 meV left. The size correction (after Kumagai and Oba) uses a static permittivity of 6.9 to 9.1 by axis. Of two sites it is on the one that is lowest at a charge of −1, by 0.83 eV in PBEsol. Its other charges were started only there, and on another site its levels may differ.", "VASP then ran DD-RSH-CAM on four of the defect's structures and on the perfect cell, with the atoms held. Those are the states that were stable in r²SCAN or might become so, and the hybrid hasn't tested any other charge. The valence-band top is the perfect cell's highest level, moved by r²SCAN's step from its k-point to the true top, and the gap of 2.5 eV is DD-RSH-CAM's by our DFT code. DD-RSH-CAM's share of exact exchange falls from 100% at short range to 18% at long range, which is the inverse of the crystal's electronic permittivity, and is half way between at 0.4 Å.", "Only the nearest neighbours are listed, so longer bonds may be left out.", "The remaining notes are on the crystal's structure and ground state.", "A real form can lie above another if it is made at high pressure or temperature. DFT can also misrank two forms, as r²SCAN puts rutile above anatase, and hcp Co above bcc.", "The gap in r²SCAN+rVV10 is typically 20 to 30% too narrow, by our tests."], "caution": "Some of these results are doubtful; see the notes after them.", "structure": {"cell": {"a": 6.806, "b": 9.651, "c": 16.533}, "sites": [["Cs", "8c", 0.1352, 0.1953, 0.0767], ["As", "8c", 0.2379, 0.0294, 0.2847], ["Se", "8c", 0.0155, 0.6323, 0.7153], ["Se", "8c", 0.1353, 0.029, 0.4184]], "relaxed_in": "r²SCAN+rVV10", "starting_structure": "a measured one from the Crystallography Open Database"}, "values": {"host_band_gap_eV": 2.51, "stable_charges": [1, 0, -1], "transition_levels": [{"charges": "+1/0", "above_valence_band_eV": 0.74, "below_conduction_band_eV": 1.77}, {"charges": "0/-1", "above_valence_band_eV": 1.3, "below_conduction_band_eV": 1.21}]}, "ground_state": {"method": "r²SCAN+rVV10", "program": "our DFT code", "energy_above_hull_meV_per_atom": 7, "magnetic_order": "none"}, "notes_on_the_results": {"notes": ["As the Fermi level rises through the gap, the defect's charge goes from +1 to 0, then −1. (+1/0) lies 0.74 eV above the valence-band top and 1.77 eV below the conduction-band bottom. (0/−1) lies 1.30 eV above the valence-band top and 1.21 eV below the conduction-band bottom.", "Counting from the valence-band top, the study from r²SCAN+rVV10's energies, in HSE06's gap of 2.0 eV, has (+1/0) unsettled at 0.09 eV; (0/−1) at 1.01 eV. That puts (0/−1) 0.99 eV below HSE06's conduction-band bottom. That study's energy at a charge of 0 isn't plain r²SCAN's, whose self-interaction tends to spread a carrier. The trapped hole's energy is taken from its orbital, as calculated in the same structure without that carrier.", "At a charge of −1, it has 2 As at 2.44 Å, where Se had 2 As at 2.45 Å. At a charge of 0, with one unpaired electron and 62% of the atoms' spin on one As, it has 2 As at 2.45 Å, where Se had 2 As at 2.45 Å. At a charge of +1, it has 2 As at 2.46 to 2.52 Å and 1 Se at 2.46 Å, where Se had 2 As at 2.45 Å, and lies 0.7 Å off the site, and one Se atom has moved 1.4 Å towards the defect's site.", "With self-interaction taken out, the study in r²SCAN traps a hole 1.01 eV from the valence-band top, at a charge of 0. Methods can differ by half an eV or more on such a carrier, even on one structure.", "The remaining notes are on the crystal's structure and ground state.", "The crystal lies 7 meV per atom above another structure of this formula, a measured one (COD 2208447) in space group P2_1/c."], "on_the_method": {"known_error": "This sort of defect wasn't checked systematically, but donors' levels deeper than 0.1 eV were 0.4 eV from measured ones on average, and anion vacancies' 0.2 eV."}}, "run_times": {"this_property": ["Our DFT code, r²SCAN DFPT permittivity and Born charges with their ground state (32 atoms, 18 k-points, further k-points of its own for the field's response): 3.6 min on 16 vCPUs (Intel Xeon).", "Our DFT code, RPA@r²SCAN dielectric matrix at one q-point with its ground state (32 atoms, 2 k-points, 4,530 empty bands, 100 eV screening cutoff): 10 min on 16 vCPUs (Intel Xeon).", "Our DFT code, DD-RSH-CAM single point (32 atoms, 6 k-points): 2.4 min on 32 vCPUs (AMD EPYC).", "Our DFT code, DD-RSH-CAM's screened stand-in single point with band energies (32 atoms, 6 k-points, bands at 2 k-points): 7.8 min on 32 vCPUs (Intel Xeon).", "Our DFT code, r²SCAN single point (32 atoms, 12 k-points): 24 s on 4 vCPUs (AMD EPYC).", "Our DFT code, r²SCAN single point (32 atoms, 40 k-points): 21 s on 16 vCPUs (AMD EPYC).", "Our DFT code, r²SCAN single point with band energies, 3 runs (32 atoms): from 23 s (12 k-points, bands at 18 k-points) to 31 s (12 k-points, bands at 39 k-points) on 16 vCPUs, summing to 80 s.", "Our DFT code, HSE06 single point with band energies (32 atoms, 6 k-points, bands at 2 k-points): 4.2 min on 32 vCPUs (Intel Xeon).", "Our DFT code, r²SCAN DFPT Γ-point phonons, permittivity and Born charges with their ground state (32 atoms, 18 k-points, further k-points of its own for the field's response): 8.1 min on 16 vCPUs (Intel Xeon).", "pydefect, finite-size charge corrections, 21 runs: 2 to 6 s each on 4 vCPUs (AMD EPYC), summing to 61 s.", "Its runs, timed or not, include those on the perfect crystal, and the semilocal search for the defect's structures."]}}